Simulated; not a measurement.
{"formula": "CsBi3Se5", "space_group": "Pnma", "property": "relaxed structure and ground state", "method": {"name": "r²SCAN+D4", "program": "dft", "in_general": "The crystal is relaxed with density functional theory in a plane-wave PAW code, using r²SCAN+D4, with spin. That is r²SCAN, a meta-GGA functional, with the D4 correction for dispersion forces. DFT starts from a learned potential's guess (PET-MAD or PET-OMat) where that lies near the starting structure, and from the starting structure too where the guess goes far. A few collinear magnetic orders are tried wherever a moment survives, and the relaxation keeps the starting symmetry unless such an order lowers it. All this is at 0 K, for perfectly ordered crystals, without zero-point energy, spin–orbit coupling or a Hubbard U. D4 adds an attraction between pairs of atoms, whose strength goes by their elements, their numbers of neighbours and their estimated charges, and a term for triples. For many elements the pairs' strength can change abruptly with the number of neighbours, which put steps of up to 40 meV per atom in the energies of their measured crystals as we scaled the cells. Such steps turned up with Be, Na, Mg, K, Ca, Cr, Mn, Fe, Co, Ni, Rb, Sr, Tc, Ru, Pd, In, Sn, Cs, Ba, Eu, Re, Os, Tl and Pb, though seldom with some of them. Smaller ones, of up to about 7 meV per atom, also turned up with some of the other elements, most often Mo and W.", "caveats": ["Spin–orbit coupling, which is left out, may narrow or close this gap. In our tests on 266 insulators with bismuth, pooled over methods from PBE and r²SCAN to hybrids and G₀W₀, it took 0.45 eV off the gap in the median, and up to 1.7."]}, "notes": ["The dispersion term of r²SCAN+D4 can change abruptly with an atom's number of neighbours. As we scaled measured crystals' cells, this put steps of up to 5 meV per atom in the energies of some with Cs. We didn't check this crystal or its elements' references for such a step. One could make its cell and energy wrong."], "structure": {"cell": {"a": 22.744, "b": 4.161, "c": 12.444}, "sites": [["Cs", "4c", 0.2126, 0.25, 0.0106], ["Bi", "4c", 0.0248, 0.25, 0.1367], ["Bi", "4c", 0.1229, 0.25, 0.6963], ["Bi", "4c", 0.4258, 0.25, 0.9074], ["Se", "4c", 0.062, 0.25, 0.9152], ["Se", "4c", 0.1548, 0.25, 0.4734], ["Se", "4c", 0.302, 0.25, 0.253], ["Se", "4c", 0.3882, 0.25, 0.6949], ["Se", "4c", 0.4809, 0.25, 0.1393]], "relaxed_in": "r²SCAN+D4", "starting_structure": "a measured one from the Crystallography Open Database", "before_relaxation": {"space_group": "Pnma", "cell": {"a": 22.74, "b": 4.171, "c": 12.472}, "sites": [["Cs", "4c", 0.212, 0.25, 0.0115], ["Bi", "4c", 0.0238, 0.25, 0.1366], ["Bi", "4c", 0.1237, 0.25, 0.6937], ["Bi", "4c", 0.4255, 0.25, 0.9062], ["Se", "4c", 0.0633, 0.25, 0.9154], ["Se", "4c", 0.1561, 0.25, 0.4714], ["Se", "4c", 0.3011, 0.25, 0.2526], ["Se", "4c", 0.388, 0.25, 0.6942], ["Se", "4c", 0.4808, 0.25, 0.139]]}}, "values": {"volume_Å3_per_atom": 32.72, "density_g_per_cm3": 6.51, "formation_energy_eV_per_atom": -0.674, "band_gap_eV": 1.27, "least_direct_gap_eV": 1.4, "magnetic_order": "none"}, "measured": ["Measured at an unlisted temperature: a = 22.740 Å, b = 4.171 Å and c = 12.472 Å (Kim et al., Chemical Communications, 2006; COD 7100873). The relaxed volume is 0.5% smaller. In the measured cell, the relaxed fractional coordinates put every atom within 0.04 Å of its measured place."], "notes_on_the_results": {"notes": ["Relaxed CsBi₃Se₅: space group Pnma, 36 atoms in the primitive cell, 32.72 Å³ per atom, 6.51 g/cm³", "Neighbours: Cs has 8 Se at 3.63 to 3.85 Å. Bi1 and Bi3 have 6 Se at 2.78 to 3.15 Å [BiSe₆ octahedron, uneven bonds, angles 84 to 94°]. Bi2 has 6 Se at 2.78 to 3.23 Å [BiSe₆ octahedron, uneven bonds, angles 80 to 97°]. Se1 has 4 Bi (1 at 2.88, 2 at 2.94 and 1 at 3.06 Å) and 1 Cs at 3.63 Å. Se2 and Se4 have 3 Bi at 2.78 to 2.96 Å and 2 Cs at 3.69 to 3.85 Å. Se3 has 2 Bi at 2.78 Å (97° apart) and 3 Cs (1 at 3.64 and 2 at 3.84 Å). Se5 has 6 Bi at 2.96 to 3.23 Å.", "Formation energy: −0.674 eV per atom, from bcc Cs (space group Im-3m), rhombohedral Bi (space group R-3m) and trigonal Se (space group P3_121).", "Magnetism: no moments survive from a start with parallel spins.", "Band gap (r²SCAN+D4): 1.27 eV, indirect, from a point near k = (0, 0.17, 0.22) to the zone-boundary point k = (0, 0, 0.5). At their nearest, the two edges' k-points lie 0.29 Å⁻¹ apart. The least direct gap is 1.40 eV, at the zone-boundary point k = (0.5, 0, 0.5). Spin–orbit coupling, which is left out, may narrow or close this gap. In our tests on 266 insulators with bismuth, pooled over methods from PBE and r²SCAN to hybrids and G₀W₀, it took 0.45 eV off the gap in the median, and up to 1.7. Here k is in the reciprocal axes of the conventional cell."]}, "run_times": {"this_calculation": ["The learned potential PET-MAD, first guess at the structure, which DFT may not use (36 atoms): 13 s on 4 vCPUs (AMD EPYC).", "r²SCAN+D4 single point, 2 runs (36 atoms): 20 s (10 k-points, spin-polarised) and 25 s (42 k-points) on 16 vCPUs (AMD EPYC).", "r²SCAN+D4 relaxation (36 atoms, 10 k-points, 7 steps): 26 s on 16 vCPUs (AMD EPYC).", "r²SCAN+D4 single point with band energies, 6 runs (36 atoms, 10 k-points): from 16 s (bands at 5 k-points) to 55 s (bands at 42 k-points) on 16 vCPUs, summing to 3.0 min.", "Together these used 69 vCPU-minutes."]}}